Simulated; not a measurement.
{"formula": "Mn2Rh3Ga", "space_group": "Cmmm", "property": "electric field gradients and quadrupole couplings", "method": {"name": "r²SCAN", "program": "dft", "known_error": "In our tests on 74 crystals, none a known magnet or with a U, 83 quadrupole couplings lay typically 10% from the measured ones, but small ones can be far off, and in four salts with nearly degenerate d orbitals Fe's Mössbauer splittings were mostly 1.6 to 3 times too large."}, "notes": ["The gradients are for atoms at rest. Vzz is the tensor's principal value of largest size. A coupling is the size of eQVzz/h, for the isotope's tabulated quadrupole moment Q (Stone, IAEA, INDC(NDS)-0833, 2021). A site's number counts its element's sites in the structure's order.", "The gradients are those of the magnetic state, whose order, uneven filling of the orbitals or slight distortion can give a site a gradient or an asymmetry that the structure's symmetry forbids. Where it makes a site's atoms differ, the largest is given. An NQR line leaves out the hyperfine field of that order, which would split it.", "The remaining notes are on the crystal's structure and ground state.", "r²SCAN can give a metal moments that are too large, or that the real one lacks, and can choose the wrong order.", "r²SCAN's large moments on Mn made several metals' volumes over 5% too large in our tests."], "caution": "Some of these results are doubtful; see the notes after them.", "structure": {"cell": {"a": 4.24, "b": 12.771, "c": 6.127}, "sites": [["Mn", "2a", 0, 0, 0], ["Mn", "2d", 0, 0, 0.5], ["Mn", "4i", 0, 0.3323, 0], ["Rh", "4l", 0, 0.5, 0.2507], ["Rh", "8n", 0, 0.1694, 0.2591], ["Ga", "4j", 0, 0.3393, 0.5]], "relaxed_in": "r²SCAN", "starting_structure": "a calculated one from the Alexandria database"}, "values": {"sites": {"Mn1": {"Vzz_1e21_V_per_m2": 0.52, "asymmetry": 0.32, "isotope": "55Mn", "quadrupole_coupling_size_MHz": 4.12, "highest_NQR_line_MHz": 1.21}, "Mn2": {"Vzz_1e21_V_per_m2": 1.16, "asymmetry": 0.05, "isotope": "55Mn", "quadrupole_coupling_size_MHz": 9.24, "highest_NQR_line_MHz": 2.77}, "Mn3": {"Vzz_1e21_V_per_m2": -1.22, "asymmetry": 0.87, "isotope": "55Mn", "quadrupole_coupling_size_MHz": 9.74, "highest_NQR_line_MHz": 2.63}, "Rh1": {"Vzz_1e21_V_per_m2": -1.71, "asymmetry": 1.0}, "Rh2": {"Vzz_1e21_V_per_m2": -2.62, "asymmetry": 0.45}, "Ga": {"Vzz_1e21_V_per_m2": -0.69, "asymmetry": 0.33, "Vzz_axis": "along c", "isotope": "69Ga", "quadrupole_coupling_size_MHz": 2.84, "highest_NQR_line_MHz": 1.45}}}, "ground_state": {"method": "r²SCAN", "program": "dft", "energy_above_hull_meV_per_atom": 6, "magnetic_order": "antiferromagnetic"}, "notes_on_the_results": {"notes": ["By Löwdin's projections, Ga's p orbital along the axis of Vzz holds 0.85 electrons, and the two across it 0.80 each on average. These counts move charge from anions to cations, so they compare only between sites with like neighbours, and to about 0.03 electron. In our tests an imbalance of under 0.2 electron followed the gradient poorly.", "At Mn1, Mn2, Mn3, Rh1 and Rh2, a coarser mesh of k-points may change the gradient by up to a quarter, or by 0.04 × 10²¹ V/m² where it is small.", "Where the asymmetry is near 1, Vzz's sign and axis say little."]}, "run_times": {"this_property": ["r²SCAN single point with electric field gradients, 2 runs (24 atoms, spin-polarised): 43 s (270 k-points) and 68 s (576 k-points) on 16 vCPUs (AMD EPYC).", "r²SCAN single point (24 atoms, 270 k-points, spin-polarised): 52 s on 16 vCPUs (AMD EPYC).", "Together these used 43 vCPU-minutes."]}}